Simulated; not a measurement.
{"series": "Loss of X from MoCp(CO)3X as a radical, in the gas", "what_changes": "the ligand X", "about": "These values are gathered from the members' own records, and the series may have further members that aren't given here. A pair of members is compared in the methods that have both. The methods disagree on it if two put it in opposite orders, each by more than any stated margin, and it's otherwise too close to tell if one is within that margin. Signs are counted likewise. A percentage is null where the mean size is within the margin. Agreement between methods doesn't show that they're right.", "quantities": [{"quantity": "the reaction's enthalpy at 298 K, in kJ/mol", "methods_and_checks": ["Single points, in Gaussian bases, on PBE0-D3(BJ) structures, with shared vibrational and spin–orbit terms. CCSD(T) is in a triple-zeta basis, with MP2's correction to quadruple zeta. A member may never have been made. The check that follows covers only the members that are marked as within it. On 30 measured transition metals' bond enthalpies (nearly all to F, Cl or methyl, and none of them to Zr or Hf), ωB97M-V is off by a mean of 18 kJ/mol (4.8%), and passes the marks that were set beforehand."], "members": [{"member": "MoCpH(CO)3 (X = H)", "ωB97M-V": 281.3, "PBE0-D3(BJ)": 274.9, "r²SCAN-D4": 275.8, "ωB97M(2)": 286.8, "CCSD(T)": 286.8}, {"member": "MoCpMe(CO)3 (X = Me)", "note": "It's within the check.", "ωB97M-V": 193.4, "PBE0-D3(BJ)": 187.0, "r²SCAN-D4": 174.3, "ωB97M(2)": 204.7, "CCSD(T)": 198.7}, {"member": "MoCpEt(CO)3 (X = Et)", "note": "It's within the check.", "ωB97M-V": 175.1, "PBE0-D3(BJ)": 168.3, "r²SCAN-D4": 157.9, "ωB97M(2)": 190.6, "CCSD(T)": 187.1}], "agreement": {"margin": 4.0, "all methods": {"on_each_member's_sign": {"agree": 3, "disagree": 0}, "on_each_pair's_order": {"agree": 3, "disagree": 0}}, "PBE0-D3(BJ) against ωB97M-V": {"on_each_member's_sign": {"agree": 3, "disagree": 0}, "on_each_pair's_order": {"agree": 3, "disagree": 0}, "mean_difference": -6.53, "mean_absolute_difference_as_percent_of_the_mean_size": 3.0, "mean_absolute_difference_in_changes_between_members_as_percent_of_their_mean_size": 0.4}, "r²SCAN-D4 against ωB97M-V": {"on_each_member's_sign": {"agree": 3, "disagree": 0}, "on_each_pair's_order": {"agree": 3, "disagree": 0}, "mean_difference": -13.9, "mean_absolute_difference_as_percent_of_the_mean_size": 6.4, "mean_absolute_difference_in_changes_between_members_as_percent_of_their_mean_size": 12.8}, "ωB97M(2) against ωB97M-V": {"on_each_member's_sign": {"agree": 3, "disagree": 0}, "on_each_pair's_order": {"agree": 3, "disagree": 0}, "mean_difference": 10.8, "mean_absolute_difference_as_percent_of_the_mean_size": 5.0, "mean_absolute_difference_in_changes_between_members_as_percent_of_their_mean_size": 9.4}, "CCSD(T) against ωB97M-V": {"on_each_member's_sign": {"agree": 3, "disagree": 0}, "on_each_pair's_order": {"agree": 3, "disagree": 0}, "mean_difference": 7.6, "mean_absolute_difference_as_percent_of_the_mean_size": 3.5, "mean_absolute_difference_in_changes_between_members_as_percent_of_their_mean_size": 6.3}}}, {"quantity": "the length of the bond that breaks, in Å", "methods_and_checks": ["Relaxed in PBE0-D3(BJ), in the DFT code. On 33 measured gas-phase bond lengths, PBE0-D3(BJ) is off by a mean of 0.009 Å (0.5%), and passes the marks that were set beforehand."], "members": [{"member": "MoCpH(CO)3 (X = H)", "PBE0-D3(BJ)": 1.7}, {"member": "MoCpMe(CO)3 (X = Me)", "PBE0-D3(BJ)": 2.298}, {"member": "MoCpEt(CO)3 (X = Et)", "PBE0-D3(BJ)": 2.333}]}]}